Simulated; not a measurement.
{"formula": "BaSrAg2Te2F2", "space_group": "P4mm", "property": "phonon spectrum", "method": {"name": "harmonic phonons by finite displacements in r²SCAN", "program": "The DFT code for the forces and phonopy 4.13 for the interpolation, with our own scripts for the force constants and sums", "known_error": "In our tests of r²SCAN on insulators without moments, the highest optical frequency at Γ, without any longitudinal shift, was typically 1.3% from the measured one (91 crystals) and the entropy at 298 K 1.2% (62), with nine in ten within about 6 and 4%, but one soft polar mode was 30% too low."}, "notes": ["The force constants are from frozen waves at 8 distinct wavevectors, on a superlattice that is at least 12 Å across.", "The LO–TO splitting is from Born charges and ε∞ found by perturbation theory with r²SCAN.", "The optical frequencies at Γ are without the shift of the longitudinal modes.", "The sums over the modes are given whether or not the crystal survives to each temperature, and leave out anharmonicity and thermal expansion.", "An instability between the calculated wavevectors could be missed, as could a weak one to a uniform strain.", "The Debye temperature is that of a Debye spectrum with the same mean frequency, and can lie far from the usual one, which rests on the sound waves.", "The dispersion's lines are in the reciprocal axes of the conventional cell, and run from Γ up to the wave that doubles the primitive cell. A point with * is interpolated, which is least sure for the lowest branches, and can make a real mode imaginary. At ζ = 0 the longitudinal modes have their shift for that direction.", "The values leave out spin–orbit coupling.", "The remaining notes are on the crystal's structure and ground state.", "r²SCAN puts Cu's and Ag's filled d levels too high, so such a compound's gap is typically 0.6 to 1.1 eV too narrow, and can close.", "With spin–orbit coupling a gap in r²SCAN is usually too narrow, so it needn't be nearer the real one than the gap without."], "structure": {"cell": {"a": 4.439, "c": 9.715}, "sites": [["Ag", "2c", 0.5, 0, 0], ["Ba", "1a", 0, 0, 0.3634], ["Sr", "1b", 0.5, 0.5, 0.6436], ["Te", "1a", 0, 0, 0.8091], ["Te", "1b", 0.5, 0.5, 0.1925], ["F", "2c", 0.5, 0, 0.5159]], "relaxed_in": "r²SCAN", "starting_structure": "a calculated one from the Open Quantum Materials Database"}, "values": {"has_imaginary_modes": false, "highest_frequency_cm-1": 326, "optical_frequencies_at_gamma_cm-1": [43, 43, 53, 53, 70, 71, 93, 93, 94, 94, 111, 114, 118, 118, 139, 193, 193, 206, 240, 240, 251], "highest_longitudinal_frequency_at_gamma_cm-1": 326, "frequencies_at_zone_boundary_cm-1": {"Z": [25, 25, 32, 32, 42, 57, 62, 62, 72, 78, 78, 106, 106, 115, 115, 121, 129, 141, 194, 194, 205, 240, 240, 326], "X": [38, 39, 41, 42, 58, 60, 71, 80, 82, 88, 95, 100, 116, 117, 118, 123, 138, 146, 205, 212, 216, 227, 234, 252], "R": [38, 43, 45, 47, 57, 59, 63, 73, 81, 88, 96, 100, 114, 116, 125, 128, 136, 145, 205, 211, 215, 227, 236, 253], "M": [46, 46, 47, 47, 52, 54, 75, 91, 94, 94, 115, 115, 122, 123, 123, 124, 148, 148, 165, 197, 208, 208, 264, 276], "A": [47, 47, 48, 48, 52, 54, 74, 90, 90, 90, 118, 118, 122, 124, 124, 124, 146, 146, 165, 197, 208, 208, 263, 275]}, "dispersion_cm-1": {"(ζ, 0, 0)": {"ζ = 0": [0, 0, 0, 43, 43, 53, 53, 70, 71, 93, 94, 94, 111, 113, 113, 118, 118, 139, 193, 206, 224, 240, 247, 251], "ζ = 1/8*": [16, 18, 31, 44, 46, 55, 56, 66, 71, 93, 94, 102, 108, 113, 116, 119, 123, 134, 194, 206, 225, 238, 243, 251], "ζ = 1/4*": [28, 36, 43, 45, 49, 62, 63, 65, 72, 93, 94, 107, 111, 114, 117, 124, 128, 132, 198, 207, 223, 235, 238, 252], "ζ = 3/8*": [35, 40, 43, 44, 53, 63, 65, 74, 82, 92, 95, 104, 111, 115, 119, 124, 135, 142, 202, 209, 219, 230, 236, 252], "ζ = 1/2": [38, 39, 41, 42, 58, 60, 71, 80, 82, 88, 95, 100, 116, 117, 118, 123, 138, 146, 205, 212, 216, 227, 234, 252]}, "(ζ, ζ, 0)": {"ζ = 0": [0, 0, 0, 43, 43, 53, 53, 70, 71, 93, 94, 94, 111, 113, 113, 118, 118, 139, 193, 206, 224, 240, 247, 251], "ζ = 1/8*": [25, 26, 37, 46, 48, 57, 58, 64, 68, 99, 100, 103, 107, 113, 117, 121, 124, 131, 191, 206, 228, 234, 242, 254], "ζ = 1/4": [40, 40, 43, 48, 53, 59, 61, 75, 82, 106, 108, 108, 111, 117, 120, 122, 131, 134, 184, 207, 218, 223, 248, 263], "ζ = 3/8*": [44, 45, 46, 47, 53, 55, 70, 84, 89, 100, 113, 117, 120, 120, 123, 124, 141, 143, 172, 203, 208, 214, 259, 272], "ζ = 1/2": [46, 46, 47, 47, 52, 54, 75, 91, 94, 94, 115, 115, 122, 123, 123, 124, 148, 148, 165, 197, 208, 208, 264, 276]}, "(0, 0, ζ)": {"ζ = 0": [0, 0, 0, 43, 43, 53, 53, 71, 77, 93, 93, 94, 94, 112, 118, 118, 134, 139, 193, 193, 206, 240, 240, 326], "ζ = 1/8*": [8, 8, 13, 41, 41, 54, 54, 71, 75, 89, 89, 98, 98, 114, 117, 117, 133, 140, 193, 193, 206, 240, 240, 326], "ζ = 1/4*": [15, 15, 25, 38, 38, 58, 58, 69, 72, 84, 84, 102, 102, 116, 116, 116, 132, 141, 193, 193, 206, 240, 240, 326], "ζ = 3/8*": [21, 21, 34, 34, 36, 61, 61, 62, 72, 80, 80, 105, 105, 115, 115, 119, 130, 141, 194, 194, 205, 239, 239, 326], "ζ = 1/2": [25, 25, 32, 32, 42, 57, 62, 62, 72, 78, 78, 106, 106, 115, 115, 121, 129, 141, 194, 194, 205, 240, 240, 326]}}, "density_of_states": {"bin_width_cm-1": 20, "percent_of_modes": [0, 6, 17, 10, 9, 18, 12, 2, 1, 3, 9, 5, 5, 2, 0, 0, 0]}, "mean_frequency_cm-1": 120, "mean_frequency_by_element_cm-1": {"Ag": 65, "Ba": 96, "Sr": 109, "Te": 98, "F": 217}, "debye_temperature_of_the_mean_frequency_K": 231, "widest_gap_cm-1": 17, "branch_groups": [{"branches": 18, "range_cm-1": [0, 148], "kinetic_energy_percent": {"Ag": 33, "Te": 33, "Ba": 16, "Sr": 16}}, {"branches": 6, "range_cm-1": [165, 326], "kinetic_energy_percent": {"F": 95}}], "zero_point_energy_meV_per_atom": 22.4, "vibrational_free_energy_meV_per_atom": {"50 K": 21, "100 K": 14, "200 K": -14, "298 K": -54, "600 K": -219, "1000 K": -497}, "vibrational_entropy_J_per_K_mol_atoms": {"50 K": 8.1, "100 K": 19.0, "200 K": 33.8, "298 K": 43.2, "600 K": 60.3, "1000 K": 73.0}, "isochoric_heat_capacity_J_per_K_mol_atoms": {"50 K": 12.0, "100 K": 19.1, "200 K": 23.1, "298 K": 24.1, "600 K": 24.7, "1000 K": 24.9}, "isochoric_specific_heat_at_298_K_J_per_g_K": 0.262, "mean_on_site_force_constant_N_per_m": {"Ag": 32, "Ba": 89, "Sr": 69, "Te": 82, "F": 54}, "rms_displacement_along_one_axis_at_298_K_Å": {"Ag": 0.162, "Ba": 0.105, "Sr": 0.112, "Te": 0.114, "F": 0.118}, "rms_displacement_along_one_axis_at_0_K_Å": {"Ag": 0.054, "Ba": 0.039, "Sr": 0.045, "Te": 0.041, "F": 0.067}, "rms_displacement_by_axis_at_298_K_Å": {"Ag": {"c": 0.152, "perpendicular to c": 0.167}, "Ba": {"c": 0.121, "perpendicular to c": 0.097}, "Sr": {"c": 0.123, "perpendicular to c": 0.106}, "Te": {"c": 0.122, "perpendicular to c": 0.11}, "F": {"c": 0.122, "perpendicular to c": 0.116}}}, "ground_state": {"method": "r²SCAN", "program": "dft", "energy_above_hull_meV_per_atom": 7, "magnetic_order": "none"}, "notes_on_the_results": {"notes": ["The zone's boundary is listed only where a wave doubles the cell. The softest mode there has 30% of its kinetic energy on Te, 26% on Ag, 25% on Ba and 14% on Sr, and moves the atoms mostly perpendicular to c."]}, "run_times": {"this_property": ["r²SCAN single point, 13 runs (8 atoms, 128 k-points): 14 to 27 s each on 4 vCPUs (AMD EPYC), summing to 5.0 min.", "r²SCAN single point, 44 runs: from 14 s (16 atoms, 64 k-points) to 44 s (32 atoms, 32 k-points) on 16 vCPUs (AMD EPYC), summing to 17 min.", "r²SCAN DFPT permittivity and Born charges with their ground state (8 atoms, 72 k-points, 200-point k-mesh for the density and further k-points of its own for the field's response): 92 s on 4 vCPUs (AMD EPYC).", "phonopy, phonon spectrum and thermal properties from given force constants (8 atoms): 1 s on 4 vCPUs (AMD EPYC).", "phonopy, phonon density of states from given force constants (8 atoms): 2 s on 4 vCPUs (AMD EPYC).", "phonopy, phonon dispersion from given force constants (8 atoms): 1 s on 4 vCPUs (AMD EPYC).", "Together these used 4.9 vCPU-hours."]}}